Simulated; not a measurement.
{"formula": "CaGeP2", "space_group": "I-42d", "property": "Bader charges", "method": {"name": "r²SCAN, with Bader's analysis of the density", "program": "our DFT code", "known_error": "In our tests on over 100 crystals, our DFT code's and VASP's mean charges of an element differed by 0.01 e in the median, and by about 0.3 e at most, in perchlorates, where our DFT code's match a calculation with all the electrons."}, "notes": ["A Bader charge is not an oxidation state: in a salt it's usually smaller, and in an alloy it also counts how the atoms share the space.", "Our own script averages the atoms' charges, and gives any maximum of the density on a bond between two like atoms of a non-metal or metalloid to those atoms."], "structure": {"cell": {"a": 6.675, "c": 8.28}, "sites": [["Ca", "4a", 0, 0, 0], ["Ge", "4b", 0, 0, 0.5], ["P", "8d", 0.318, 0.25, 0.125]], "relaxed_in": "r²SCAN", "starting_structure": "a calculated one from the Alexandria database"}, "values": {"mean_charges_e": {"Ca": 1.49, "Ge": 0.76, "P": -1.13}, "mean_basin_volumes_Å3": {"Ca": 15.1, "Ge": 16.1, "P": 30.5}}, "ground_state": {"method": "r²SCAN", "program": "our DFT code", "energy_above_hull_meV_per_atom": 88, "magnetic_order": "none"}, "notes_on_the_results": {"notes": ["The remaining notes are on the crystal's structure and ground state.", "At its size, the gap in r²SCAN is typically 20 to 40% too narrow, by our tests, and can be under half the real one."]}, "run_times": {"this_property": ["Our DFT code, r²SCAN single point with Bader charges (8 atoms, 192 k-points): 14 s on 4 vCPUs (Intel Xeon)."]}}